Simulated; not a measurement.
{"formula": "Ba2Pu3O8", "space_group": "C2/m", "property": "effective masses", "method": {"name": "r²SCAN without spin–orbit coupling or phonons, as the bare bands' conductivity masses, averaged over each edge's carriers at 300 K", "program": "The DFT code and BoltzTraP2 26.3.1"}, "notes": ["A carrier's mass is the harmonic mean over directions.", "The distance to the next band is the least at one k-point, among the states within 0.1 eV of the edge.", "A density-of-states mass is that of one band with both spins which would hold as many carriers.", "The moments are held in their order, which a real crystal may have lost at 300 K. Another order, even of nearly the same energy, can halve or double a heavy mass.", "Values are capped at 50 mₑ. A heavier mass is only rough, and the interpolation's noise can make it far too light.", "In reality an actinide's 5f bands are much changed by spin–orbit coupling and by correlation, which are left out, so the figures for any edge that is made of them are only a rough guide.", "Coordinates of k are in the reciprocal axes of the conventional cell.", "The remaining notes are on the crystal's structure and ground state.", "A partly filled 5f shell has several states in r²SCAN, and a calculation can end in one that is up to 0.1 eV per atom above the lowest, with another gap and another ranking of the magnetic orders.", "r²SCAN puts the filled 5f levels of plutonium too high and the empty ones too low, so the real gap may be much wider than r²SCAN's, as it was by 1.5 to 2 eV in our tests of three dioxides.", "r²SCAN can choose the wrong magnetic order, or give one to a crystal that really has none."], "caution": "Some of these results are doubtful; see the notes after them.", "structure": {"cell": {"a": 12.484, "b": 7.114, "c": 5.95, "beta": 111.73}, "sites": [["Ba", "4i", 0.2872, 0, 0.8454], ["Pu", "2a", 0, 0, 0], ["Pu", "4h", 0, 0.258, 0.5], ["O", "4i", 0.0918, 0, 0.4106], ["O", "4i", 0.4007, 0, 0.5457], ["O", "8j", 0.1031, 0.2114, 0.8912]], "relaxed_in": "r²SCAN", "starting_structure": "a calculated one from the Alexandria database"}, "values": {"electron_mass_mₑ": 23, "electron_masses_by_direction_mₑ": {"along b": 15, "along c": 16, "normal to the bc plane": "over 50"}, "electron_density_of_states_mass_mₑ": 15, "effective_density_of_conduction_states_at_300_K_per_cm3": 1.5e+21, "conduction_bottom_at": "near k = (0.13, 0.5, 0.2)", "distance_to_the_next_conduction_band_of_its_spin_eV": 0.03, "distance_to_the_conduction_bottom_of_the_other_spin_eV": 1.1, "hole_mass_mₑ": 3.4, "hole_masses_by_direction_mₑ": {"along b": 1.2, "at 3° from c": 13, "at 3° from the normal to the bc plane": "over 50"}, "hole_density_of_states_mass_mₑ": 4.7, "effective_density_of_valence_states_at_300_K_per_cm3": 2.6e+20, "valence_top_at": "Γ", "distance_to_the_next_valence_band_of_its_spin_eV": 0.03, "distance_to_the_valence_top_of_the_other_spin_eV": 2.19}, "ground_state": {"method": "r²SCAN", "program": "dft", "energy_above_hull_meV_per_atom": 92, "magnetic_order": "ferromagnetic", "kind_of_order_is_decided_in_this_method": false}, "notes_on_the_results": {"notes": ["Electrons, whose edge lies at a point near k = (0.13, 0.5, 0.2): 14.8 mₑ along b, 15.8 along c and 2700 normal to the bc plane, with a harmonic mean of 22.9. Their density-of-states mass, that of one band with both spins which would hold as many carriers as all their valleys do, is 15.3 mₑ. At the edge's own wavevector, the next band of its spin lies 0.25 eV higher. Among the states within 0.1 eV of the edge, that vertical distance falls to about 0.03 eV. The other spin's edge lies about 1.10 eV higher.", "Holes, whose edge lies at Γ: 1.24 mₑ along b, 12.8 at 3° from c and 150 at 3° from the normal to the bc plane, with a harmonic mean of 3.38. Their density-of-states mass, that of one band with both spins which would hold as many carriers as all their valleys do, is 4.69 mₑ. At the edge's own wavevector, the next band of its spin lies 0.13 eV lower. Among the states within 0.1 eV of the edge, that vertical distance falls to about 0.03 eV. The other spin's edge lies about 2.19 eV lower.", "HSE06 puts the conduction bottom at Γ, so the electrons' masses may differ from these.", "The gap of these bands, 0.72 eV, is well under HSE06's, 2.62, so their edges may be other states than the real ones, or have other shapes.", "The remaining notes are on the crystal's structure and ground state.", "The ground state's moments on plutonium are the spins alone, without the orbital moments that spin–orbit coupling brings. The real moments on plutonium, and their order, may be quite different, or they may vanish.", "The magnetic order is undecided, since the lowest states are too close to rank with confidence."], "on_the_method": {"known_error": "We have no test on magnets or on bands as narrow as its electrons' and holes', whose masses depend strongly on the functional, and whose real carriers often hop as small polarons."}}, "run_times": {"this_property": ["r²SCAN single point with band energies, 6 runs (13 atoms, 180 k-points, spin-polarised): from 52 s (bands at 67 k-points) to 1.8 min (bands at 320 k-points) on 16 vCPUs (Intel Xeon), summing to 7.5 min.", "BoltzTraP2, band interpolation and Boltzmann transport (13 atoms, 10 bands, 582 irreducible k-points): 12 s on 4 vCPUs (AMD EPYC).", "Together these used 2.0 vCPU-hours."]}}